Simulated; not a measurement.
{"formula": "Mg2NbPd8", "space_group": "C2/m", "property": "electric field gradients and quadrupole couplings", "method": {"name": "r²SCAN", "program": "our DFT code", "known_error": "In our tests on 74 crystals, 83 quadrupole couplings of various elements lay typically 10% from the measured ones, and within 25% four times in five, though small ones can be far off."}, "notes": ["The gradients are for atoms at rest. Vzz is the tensor's principal value of largest size. A coupling is the size of eQVzz/h, for the isotope's tabulated quadrupole moment Q (Stone, IAEA, INDC(NDS)-0833, 2021). A site's number counts its element's sites in the structure's order."], "caution": "Some of these results are doubtful; see the notes after them.", "structure": {"cell": {"a": 14.122, "b": 3.993, "c": 6.246, "beta": 106.46}, "sites": [["Mg", "4i", 0.2789, 0, 0.3492], ["Nb", "2a", 0, 0, 0], ["Pd", "4i", 0.0937, 0, 0.4501], ["Pd", "4i", 0.179, 0, 0.9163], ["Pd", "4i", 0.3627, 0, 0.8199], ["Pd", "4i", 0.4586, 0, 0.272]], "relaxed_in": "r²SCAN", "starting_structure": "a calculated one from the Alexandria database"}, "values": {"sites": {"Mg": {"Vzz_1e21_V_per_m2": -0.42, "asymmetry": 0.46, "isotope": "25Mg", "quadrupole_coupling_size_MHz": 2.02, "highest_NQR_line_MHz": 0.583}, "Nb": {"Vzz_1e21_V_per_m2": 1.25, "asymmetry": 0.51, "Vzz_axis": "along b", "isotope": "93Nb", "quadrupole_coupling_size_MHz": 9.66, "highest_NQR_line_MHz": 1.58}, "Pd1": {"Vzz_1e21_V_per_m2": 4.66, "asymmetry": 0.49, "isotope": "105Pd", "quadrupole_coupling_size_MHz": 74.3, "highest_NQR_line_MHz": 21.4}, "Pd2": {"Vzz_1e21_V_per_m2": 5.36, "asymmetry": 0.55, "isotope": "105Pd", "quadrupole_coupling_size_MHz": 85.5, "highest_NQR_line_MHz": 24.3}, "Pd3": {"Vzz_1e21_V_per_m2": -8.58, "asymmetry": 0.38, "isotope": "105Pd", "quadrupole_coupling_size_MHz": 137, "highest_NQR_line_MHz": 40.0}, "Pd4": {"Vzz_1e21_V_per_m2": -6.22, "asymmetry": 0.39, "isotope": "105Pd", "quadrupole_coupling_size_MHz": 99.2, "highest_NQR_line_MHz": 28.9}}}, "ground_state": {"method": "r²SCAN", "program": "our DFT code", "energy_above_hull_meV_per_atom": 73, "magnetic_order": "none"}, "notes_on_the_results": {"notes": ["By Löwdin's projections, Nb's d orbitals hold 3.99 electrons, and dxy + dx²−y² − (dxz + dyz)/2 − dz² is +0.08, with z along the axis of Vzz. These counts move charge from anions to cations, so they compare only between sites with like neighbours, and to about 0.03 electron. A positive imbalance makes Vzz more positive, but uneven p orbitals, which aren't counted, often outweigh it.", "The gradient at Pd1, Pd2, Pd3 and Pd4 is what is left of large parts that cancel. In our repeats of gradients over 0.3 × 10²¹ V/m² that passed our other checks, our DFT code's and VASP's sizes differed by over a quarter at 3 of 36 sites of Pd and 12 of 55 of Pt.", "At Mg, Pd1, Pd2, Pd3 and Pd4, a coarser mesh of k-points may change the gradient by up to a quarter, or by 0.04 × 10²¹ V/m² where it is small."]}, "run_times": {"this_property": ["Our DFT code, r²SCAN single point with electric field gradients, 2 runs (11 atoms): 18 s (1,250 k-points) and 18 s (600 k-points) on 16 vCPUs.", "Our DFT code, r²SCAN single point (11 atoms, 600 k-points): 14 s on 16 vCPUs (AMD EPYC).", "Together these used 13 vCPU-minutes."]}}